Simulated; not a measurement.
{"formula": "TiCl3", "space_group": "P-1", "property": "orbital make-up of the electronic states", "method": {"name": "r²SCAN+U+rVV10 (U = 1.4 eV on Ti), with Löwdin's projections of the states", "program": "our DFT code", "known_error": "In our tests on eleven compounds of Cr to Ni, VASP's U, which acts on other orbitals than our DFT code's, gave the d states 1 to 9 points more of the valence edge, in one made the lowest empty state another band's, and moved the d states' centre up by up to 0.4 eV and the anion's p down by up to 0.6 in the five where those were compared, while another choice of orbitals often changes a share by 10 to 60% of itself."}, "notes": ["Our DFT code projects the states on free atoms' orbitals, made orthogonal by Löwdin's method, and our own script averages over energy, so counts and shares are approximate.", "A shell's centre is the mean energy of the middle 80% of its filled states, over all its element's atoms, and its marks are the means around their 10% and 90% points. Its count includes its share of the bonds, so a formally empty shell has one too.", "Energies are from the valence-band top, and states are counted down to −17 eV. A shell may have gaps between its marks, so its centre is a mean and needn't be a level. Weight in a distant band can pull a mark far out, and the centre too.", "The U lowers the filled states of the shell that it acts on and raises the empty ones, so these figures depend on its size.", "The shares of the highest filled and the lowest empty state are means over any states that are degenerate with them. Those within 0.3 eV can differ, since a flatter band nearby can outweigh that state.", "The rest of the states lies in shells that aren't named, such as most elements' outer s, or in no orbital, as between the atoms. Most metals' empty p shells aren't projected on, so their neighbours' counts and shares take in part of that weight.", "The remaining notes are on the crystal's structure and ground state.", "In our tests on five chlorides and bromides, the gap in r²SCAN with a U was up to 1.5 eV too narrow.", "r²SCAN+U+rVV10 can choose the wrong magnetic order, or give one to a crystal that really has none.", "A U can give moments to a compound with one d electron that really has none, as it does the metal SrVO₃, and VO₂, whose ions really pair.", "With a U, an order of the d orbitals can distort a crystal far more than it really does."], "caution": "The crystal's structure or ground state is in some doubt; see the notes after the results.", "values": {"filled_shells": {"Ti 3d": {"electrons_per_atom": 2.4, "centre_eV": -2.57, "lower_mark_eV": null, "upper_mark_eV": -0.1}, "Cl 3p": {"electrons_per_atom": 5.4, "centre_eV": -3.26, "lower_mark_eV": -4.6, "upper_mark_eV": -2.0}}, "shares_within_0.3_eV_of_the_valence_band_top_percent": {"Ti 3d": 79, "Cl 3p": 19, "the rest": 1}, "shares_within_0.3_eV_of_the_conduction_band_bottom_percent": {"Ti 3d": 86, "Cl 3p": 12, "the rest": 2}, "shares_of_the_highest_filled_state_percent": {"Ti 3d": 80, "Cl 3p": 19, "the rest": 1}, "shares_of_the_lowest_empty_state_percent": {"Ti 3d": 85, "Cl 3p": 13, "the rest": 2}}, "structure": {"cell": {"a": 6.107, "b": 6.223, "c": 6.787, "alpha": 63.44, "beta": 63.83, "gamma": 60.64}, "sites": [["Ti", "2i", 0.1608, 0.178, 0.0005], ["Cl", "2i", 0.0631, 0.7744, 0.2369], ["Cl", "2i", 0.23, 0.5798, 0.7581], ["Cl", "2i", 0.4172, 0.0686, 0.2365]], "relaxed_in": "r²SCAN+U+rVV10 (U = 1.4 eV on Ti)", "starting_structure": "a measured one from the Crystallography Open Database"}, "ground_state": {"method": "r²SCAN+U+rVV10", "program": "our DFT code", "energy_above_hull_meV_per_atom": 0, "magnetic_order": "antiferromagnetic"}, "notes_on_the_results": {"notes": ["Part of Ti 3d lies far down, among the s bands, which pull its lower mark down to −7.5 eV, so that isn't given as a value.", "The remaining notes are on the crystal's structure and ground state.", "The crystal's relaxation began in space group R-3 with 8 atoms in the primitive cell, and didn't keep that symmetry.", "The electrons with a U may settle in several states, and this is the lowest that a search found in this cell."]}, "run_times": {"this_property": ["Our DFT code, r²SCAN+U+rVV10 single point with density of states (16 atoms, 75 k-points, 600-point k-mesh for the density of states, spin-polarised): 72 s on 16 vCPUs (AMD EPYC)."]}}